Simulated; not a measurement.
{"property": "core-level binding energies and their shifts (XPS)", "surface": "hydroxylated α-Al₂O₃(0001), with 15.3 bridging OH per nm²", "species": "What this step leaves on the surface.", "step": "Co-reactant's ligand exchange, on hydroxylated α-Al₂O₃(0001), with 15.3 bridging OH per nm²: first MoCl₅ binds at O–H and loses Cl as HCl; and in this step H₂O replaces the grafted group's Cl with OH, releasing HCl", "equation": "O–MoCl₄* + H₂O → O–MoCl₃(OH)* + HCl", "notation": "A star marks what is bound to the surface. The atoms before a grafted atom count the surface's hydrogens that its ligands have taken, and it may be bonded to more.", "molecules": ["MoCl₅, molybdenum pentachloride", "H₂O, water", "HCl, hydrogen chloride"], "structure_from": "r²SCAN+rVV10 in our DFT code relaxed it, after a search with a learned potential. In that functional the step's energy is +0.23 eV, where a negative one is downhill. That doesn't show that the step occurs, and the product may have lower forms.", "series": ["Core levels after a step on several surfaces: first MoCl₅ binds at X–H and loses Cl as HCl; and in this step H₂O replaces the grafted group's Cl with OH, releasing HCl, changing the surface", "Core levels after a step on hydroxylated α-Al₂O₃(0001), with 15.3 bridging OH per nm²: first MCl₅ binds at O–H and loses Cl as HCl; and in this step H₂O replaces the grafted group's Cl with OH, releasing HCl, changing the central atom M", "Core levels after a step on hydroxylated α-Al₂O₃(0001), with 15.3 bridging OH per nm²: first a precursor of Mo binds at O–H and loses Cl as HCl; and in this step H₂O replaces the grafted group's Cl with OH, releasing HCl, changing the rest of the precursor"], "slab": "The slab was cut from the bulk crystal, with 4 Al–O₃–Al layers, of which the lowest is held. Each outer Al was replaced by three H. Its back is bare and relaxed. Here its cell has 49 Al, 85 O, 21 H, Mo and 3 Cl in all, on 1.37 nm², which makes 0.73 of the added species per nm².", "definition": "A binding energy is the energy that takes one electron out of that atom's core shell, with the other electrons relaxed and the nuclei held, as in the main line of an X-ray photoelectron spectrum (XPS). It counts from the clean face's vacuum level, with the substrate's own lines held where they are on the clean face, as spectra are aligned in practice. A measured spectrum counts from the sample's Fermi level, and so lies several eV lower, so it's the distances between the lines here, the substrate's included, that compare with one. A shift is this line less the other, so that a positive one is a higher binding energy. Its initial-state part is the change in the depth of the shell's Kohn–Sham level without a hole, and its final-state part is the rest, which is negative where the hole is better screened. Satellites, multiplets and vibrations are left out.", "method": "Plane-wave PAW DFT in VASP 6.6.1, in r²SCAN, HSE06 and PBEsol, all on that one structure, with a cutoff of 450 eV, real-space projectors, Gaussian smearing of 0.05 eV, the Γ point, and the Coulomb kernel cut off across the vacuum. The PAW files are Al_GW, O, H, Mo_sv and Cl_GW. Each energy is the difference of two self-consistent total energies, with and without the hole (ΔSCF). The hole is spherical and has no spin, and the rest of the core is frozen. The runs are spin-polarised, with the total moment held at 1 μB. The electron leaves the slab. Our own classical correction turns the thin slab, with a hole in every cell, into a thick solid with one hole. It treats the hole as a charge in a layered dielectric (after Komsa and Pasquarello, Phys. Rev. Lett. 110, 095505, 2013), whose permittivity is the slab's own answer to a field in r²SCAN. With a hole the bands' fillings are held, with few or no empty bands, so VASP's warnings of too few bands and of their order are expected. The energy is minimised until a step gains under 3 meV, or for at most 21 steps (twice, if those still gain over 30), in PBEsol from the ground state's orbitals, and then in each other functional from the last one's. That aims at the state which grows out of the ground state, though where the hole pulls an empty level down, electrons can drift into it. Charges are Bader's, from critic2, and count the hole's own. They're only a rough guide to a shift, since a hole makes its atom's basin swell, and the border between two atoms of one element moves easily. So a species' gain of Bader electrons overstates what the hole draws from the slab, most of all where its atom is bonded to the surface. A bond here is a distance within about 0.4 Å of the sum of two covalent radii.", "scale": "", "known_errors": "Our lab check was on OH, water and small molecules on oxides, half of them on TiO₂. r²SCAN missed 14 measured shifts between two lines of one element in one sample by 0.30 eV on average, or 11% of their mean size (HSE06 by 0.31 eV and PBEsol by 0.29 eV), and by 1.1 at most, and had the right sign in 14 of the 14 of 0.2 eV or more. It missed 4 distances between lines of unlike elements by 0.34 eV on average, or 0.16% (HSE06 by 0.26 eV and PBEsol by 0.53 eV), and by 0.5 at most. That met our own marks. It had no case like this one, with such a species on this sort of substrate, so these values' errors may be larger. A transition metal's own line in a compound is less sure: r²SCAN missed 6 measured shifts of Ti, Cr, Fe and Co between gases by 0.45 eV on average, or 18% (HSE06 by 0.30 eV). The scale of Mo and Al is set in a metallic crystal, and carries over to other materials less well. On such scales r²SCAN's binding energies of gases were off from measurements by -0.1 to +0.1 eV for Sn, -1.2 to -0.3 eV for Ti, -1.1 to -0.3 eV for Cr, +0.3 to +0.4 eV for Fe and +0.2 to +0.9 eV for Co (at most 0.3%), and no other element was tested. A distance between such a line and another element's has that error too, and shifts between like compounds should be surer. On the molecules by which we chose the PAW files, r²SCAN's shifts differed on average from those of all-electron PySCF, whose whole core relaxes, by 0.17 eV for Mo (3%; 4 molecules; 0.04 eV in the final-state part alone), 0.09 eV for Cl (3%; 7 molecules; 0.03 eV in the final-state part alone), 0.03 eV for O (2%; 8 molecules; 0.05 eV in the final-state part alone) and 0.15 eV for Al (6%; 6 molecules; 0.09 eV in the final-state part alone). In tests on a few insulators and semiconductors, a line moved by 0.03 eV on average and 0.16 at most with the holes twice as far apart, at the same coverage (21 holes, in PBEsol); by 0.03 eV on average and 0.10 at most with a thicker slab (9 holes, in PBEsol); by 0.01 eV on average and 0.08 at most with a finer k-mesh (15 holes, in PBEsol); by 0.03 eV on average and 0.13 at most with a cutoff of 600 eV and exact projectors (9 holes, in r²SCAN). Between our thin slabs of one compound, the distance of the substrate's own lines from each other varies by up to about 0.4 eV (0.7 in SrTiO₃). No shift of a surface species from a free molecule was checked against measurements, and such a one also has the error of the face's vacuum level. The lines are for this coverage, and include the field of the species in the other cells. In three PBEsol tests outside metals, a quarter of the coverage moved a line by 0.14 to 0.37 eV, or 14 to 27% of the species' change to the vacuum level. A line also depends on its structure: bonds 0.02 Å shorter moved one molecule's Hf 4f by 0.22 eV.", "substrate": {"about": "Its own lines are of a hole on one atom near the clean slab's middle, which is only 4 Å under its outermost atoms, moved by their initial-state shifts to the mean of that element's atoms there.", "binding_energy_eV": {"Al 2p3/2": {"r²SCAN": 77.52, "HSE06": 77.42, "PBEsol": 77.28}, "O 1s": {"r²SCAN": 534.24, "HSE06": 534.16, "PBEsol": 534.34}}, "standard_deviation_of_those_atoms'_levels_in_r²SCAN_eV": {"Al": 0.13, "O": 0.04}, "electronic_permittivity_in_the_slab's_middle_in_r²SCAN": 3.2, "change_of_the_vacuum_level_from_the_clean_face's_in_r²SCAN_eV": 1.42}, "lines": [{"line": "Mo 3d5/2", "atom": "Mo1", "which_is": "Mo in Cl3HMoO, bonded to O and 3 Cl, and to O of the surface", "atoms_like_it_with_itself": 1, "bond_lengths_ang": {"O": [1.92], "Cl": [2.3, 2.33, 2.37], "surface O": [1.73]}, "height_over_the_clean_face's_outermost_heavy_atom_ang": 2.2, "rerun": "So r²SCAN and HSE06 were run again from r²SCAN's own ground state, which stops sooner, with less of that transfer, and those are the values here. Where a transfer is real, the first value may be the better one. PBEsol's correction for the images takes the new dipole too. At first r²SCAN gave 235.88 eV.", "doubt": "Its energy was slow to settle, probably as electrons drifted into a level that the hole pulls down. So every functional's value may include some or all of that transfer, and a measured line may be split, or lie higher. The atom has a moment, so its measured line is split by the hole's spin, and this is only about the mean of those parts. The functionals differ by over 1 eV, which is far more than usual.", "binding_energy_eV": {"r²SCAN": 236.01, "HSE06": 236.72, "PBEsol": 235.49}, "shifts": [{"from": "free Mo(CO)6's Mo bonded to 6 C", "eV": {"r²SCAN": 1.16, "HSE06": 1.88, "PBEsol": 0.7}, "initial-state_part_in_r²SCAN_eV": 1.79, "final-state_part_in_r²SCAN_eV": -0.63}], "in_r²SCAN": {"bader_charge_without_and_with_the_hole_e": [2.27, 1.99], "species'_gain_of_bader_electrons_with_the_hole": 0.47, "moment_without_and_with_the_hole_muB": [0.86, 0.86], "correction_for_the_hole's_images_already_included_eV": 2.43}}, {"line": "Cl 2p3/2", "atom": "Cl2", "which_is": "Cl in Cl3HMoO, bonded to Mo", "atoms_like_it_with_itself": 3, "bond_lengths_ang": {"Mo": [2.3]}, "height_over_the_clean_face's_outermost_heavy_atom_ang": 3.0, "binding_energy_eV": {"r²SCAN": 202.78, "HSE06": 202.8, "PBEsol": 202.81}, "shifts": [{"from": "free HCl's Cl bonded to H", "eV": {"r²SCAN": -4.61, "HSE06": -4.59, "PBEsol": -4.58}, "initial-state_part_in_r²SCAN_eV": -1.97, "final-state_part_in_r²SCAN_eV": -2.64}], "in_r²SCAN": {"bader_charge_without_and_with_the_hole_e": [-0.5, 0.1], "species'_gain_of_bader_electrons_with_the_hole": 0.19, "range_of_the_like_atoms'_initial-state_shifts_from_this_one_eV": [-0.1, 0.21], "correction_for_the_hole's_images_already_included_eV": 2.54}}, {"line": "O 1s", "atom": "O3", "which_is": "O in Cl3HMoO, bonded to H and Mo", "atoms_like_it_with_itself": 1, "bond_lengths_ang": {"H": [0.97], "Mo": [1.92]}, "hydrogen_bonds": ["accepted from O, 2.07 Å from the H"], "height_over_the_clean_face's_outermost_heavy_atom_ang": 2.6, "binding_energy_eV": {"r²SCAN": 535.69, "HSE06": 535.68, "PBEsol": 535.72}, "shifts": [{"from": "the substrate's own line", "eV": {"r²SCAN": 1.45, "HSE06": 1.52, "PBEsol": 1.38}, "initial-state_part_in_r²SCAN_eV": 1.57, "final-state_part_in_r²SCAN_eV": -0.12}, {"from": "free H2O's O bonded to 2 H", "eV": {"r²SCAN": -4.21, "HSE06": -4.22, "PBEsol": -4.18}, "initial-state_part_in_r²SCAN_eV": -0.75, "final-state_part_in_r²SCAN_eV": -3.46}], "in_r²SCAN": {"bader_charge_without_and_with_the_hole_e": [-1.13, -0.78], "species'_gain_of_bader_electrons_with_the_hole": 0.2, "correction_for_the_hole's_images_already_included_eV": 2.51}}, {"line": "O 1s", "atom": "O4", "which_is": "surface O bonded to Al, and to Mo of the species", "atoms_like_it_with_itself": 1, "bond_lengths_ang": {"Al": [2.01], "species Mo": [1.73]}, "height_over_the_clean_face's_outermost_heavy_atom_ang": 0.5, "binding_energy_eV": {"r²SCAN": 535.85, "HSE06": 535.83, "PBEsol": 535.91}, "shifts": [{"from": "the substrate's own line", "eV": {"r²SCAN": 1.61, "HSE06": 1.67, "PBEsol": 1.57}, "initial-state_part_in_r²SCAN_eV": 2.54, "final-state_part_in_r²SCAN_eV": -0.93}], "in_r²SCAN": {"bader_charge_without_and_with_the_hole_e": [-1.03, -0.68], "correction_for_the_hole's_images_already_included_eV": 2.45}}, {"line": "Al 2p3/2", "atom": "Al5", "which_is": "surface Al bonded to 5 O", "atoms_like_it_with_itself": 1, "bond_lengths_ang": {"O": [1.8, 1.85, 1.85, 1.87, 1.87]}, "height_over_the_clean_face's_outermost_heavy_atom_ang": -1.4, "binding_energy_eV": {"r²SCAN": 77.89, "HSE06": 77.81, "PBEsol": 77.66}, "shifts": [{"from": "the substrate's own line", "eV": {"r²SCAN": 0.37, "HSE06": 0.4, "PBEsol": 0.38}, "initial-state_part_in_r²SCAN_eV": 0.23, "final-state_part_in_r²SCAN_eV": 0.14}], "in_r²SCAN": {"bader_charge_without_and_with_the_hole_e": [2.5, 2.97], "correction_for_the_hole's_images_already_included_eV": 2.15}}], "agreement_of_the_functionals": {"shifts_whose_sign_they_agree_on": 6, "shifts_whose_sign_they_disagree_on": 0, "their_mean_span": "0.25 eV, or 11% of the shifts' mean size"}, "clean_face's_top_atoms'_binding_energies_in_r²SCAN_eV": ["O bonded to H and 2 Al, 0.0 Å deep: 535.89", "Al bonded to 6 O, 0.9 Å deep: 77.47", "Al bonded to 6 O, 1.2 Å deep: 77.80", "O bonded to 4 Al, 2.2 Å deep: 534.48"], "structure": {"about": "In Å, with z along the outward normal. The atoms with lines are numbered, and the rest of the species and the slab's nearest atoms follow.", "cell_ang": [[12.576, 0.0, 0.0], [-6.288, 10.891, 0.0], [0.0, 0.0, 20.0]], "atoms": ["Mo1 0.00 0.00 0.00", "Cl2 1.40 -1.67 0.74", "O3 1.53 1.11 0.35", "O4 -0.15 -0.15 -1.72", "Al5 0.00 -1.95 -3.58", "Cl -1.77 -1.27 0.84", "Cl -1.20 1.90 0.75", "H 1.26 2.04 0.37", "O 0.39 -3.49 -4.42", "O 1.12 -0.68 -4.33", "O -1.58 -1.38 -4.37", "O -1.15 -2.68 -2.30", "O 1.32 -2.34 -2.32", "Al 0.91 0.82 -3.12", "H 2.53 0.52 -1.36", "H -1.98 2.08 -1.35", "H -2.48 -0.10 -2.17", "H -0.94 -2.56 -1.37", "H 2.07 -1.72 -2.24", "O 0.48 2.33 -2.24", "O 2.42 0.30 -2.29", "Al 1.78 -3.91 -3.12", "H 1.22 2.97 -2.22", "Al -2.73 -2.31 -3.10", "O -2.10 1.85 -2.28", "O -0.51 1.21 -4.32", "H 3.64 2.47 -1.38", "H -0.88 4.04 -1.36", "O -3.16 -0.79 -2.24", "O -2.42 -3.78 -4.37", "Al -0.93 -4.46 -5.25", "O 2.89 -2.96 -4.39"]}, "run_times": ["the ground state of a slab in VASP, in PBEsol and then r²SCAN and then HSE06, with its answer to a field (159 atoms): 3,083 s on 16 vCPUs (Intel Xeon).", "a core hole of a slab in VASP, in PBEsol and then r²SCAN and then HSE06, 5 runs (159 atoms): 1,668 to 3,223 s each on 16 vCPUs (AMD EPYC).", "a core hole of a slab in VASP, in r²SCAN and then HSE06 (159 atoms): 3,657 s on 16 vCPUs (AMD EPYC)."]}